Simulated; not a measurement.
{"formula": "SrMgInSn2", "space_group": "I-4m2", "property": "orbital make-up of the electronic states", "method": {"name": "r²SCAN, with Löwdin's projections of the states", "program": "our DFT code", "known_error": "In our tests on 61 crystals, our DFT code and VASP agreed within 0.05 eV on a centre and 1 point on a share nine times in ten, but another choice of orbitals often changes a share by 10 to 60% of itself, and typically moves a centre by 0.1 eV, or by 0.3 for an early metal's d and 0.7 for a metal's p."}, "notes": ["Our DFT code projects the states on free atoms' orbitals, made orthogonal by Löwdin's method, and our own script averages over energy, so counts and shares are approximate.", "A shell's centre is the mean energy of the middle 80% of its filled states, over all its element's atoms, and its marks are the means around their 10% and 90% points. Its count includes its share of the bonds, so a formally empty shell has one too.", "Energies are from the Fermi level, and states are counted down to −17 eV. A shell may have gaps between its marks, so its centre is a mean and needn't be a level. Weight in a distant band can pull a mark far out, and the centre too.", "Densities of states are of both spins, and are converged to about 5%, except beside narrow peaks and in dips. Those at the Fermi level are averaged over about 0.1 eV, so beside a steep edge they take in its tail.", "The rest of the states lies in shells that aren't named, such as most elements' outer s, or in no orbital, as between the atoms. Most metals' empty p shells aren't projected on, so their neighbours' counts and shares take in part of that weight.", "The empty d shell of Sr is projected on for the shares, and not for the counts.", "The d shell of Sr is wide enough to take in part of the neighbours' states, so its weight at the Fermi level can be too high.", "These states are calculated without spin–orbit coupling, which would split In 5p and Sn 5p.", "The remaining notes are on the crystal's structure and ground state.", "r²SCAN puts grey tin, the reference for Sn, about 0.1 eV per atom too far below white tin, the metal (against the real difference in Mehl et al., arXiv:2010.07168). So a metal's formation energy can be about 0.1 eV too high for each Sn atom, as our fit to measured intermetallics also finds, with a wide scatter. That changes its energy above the hull only where elemental Sn is a competing phase."], "values": {"filled_shells": {"In 5s": {"electrons_per_atom": 1.2, "centre_eV": -6.04, "lower_mark_eV": -9.2, "upper_mark_eV": -2.1}, "In 5p": {"electrons_per_atom": 2.4, "centre_eV": -3.48, "lower_mark_eV": -8.1, "upper_mark_eV": -0.7}, "Sn 5s": {"electrons_per_atom": 1.6, "centre_eV": -7.27, "lower_mark_eV": -9.2, "upper_mark_eV": -2.1}, "Sn 5p": {"electrons_per_atom": 3.4, "centre_eV": -2.53, "lower_mark_eV": -5.7, "upper_mark_eV": -0.6}}, "states_at_the_fermi_level_per_eV_per_atom": 0.32, "mean_states_per_eV_per_atom_in_ranges_from_the_fermi_level": {"−1.5 to 0 eV": 0.38, "−0.3 to 0 eV": 0.34, "0 to 0.3 eV": 0.29, "0 to 1.5 eV": 0.41}, "shares_at_the_fermi_level_percent": {"Sn 5p": 54, "Sr 4d": 15, "In 5p": 13, "Sn 5s": 7, "In 5s": 5, "the rest": 7}, "states_at_the_fermi_level_per_eV_per_atom_of_its_element": {"Sr 4d": 0.23, "In 5s": 0.073, "In 5p": 0.21, "Sn 5s": 0.057, "Sn 5p": 0.43}}, "structure": {"cell": {"a": 4.617, "c": 13.598}, "sites": [["Sr", "2a", 0, 0, 0], ["Mg", "2c", 0, 0.5, 0.25], ["In", "2d", 0, 0.5, 0.75], ["Sn", "4e", 0, 0, 0.3878]], "relaxed_in": "r²SCAN", "starting_structure": "a calculated one from the Alexandria database"}, "ground_state": {"method": "r²SCAN", "program": "our DFT code", "energy_above_hull_meV_per_atom": 41, "magnetic_order": "none"}, "notes_on_the_results": {"notes": ["Within 1.5 eV of the Fermi level the density of states, per eV and atom and averaged over about 0.1 eV, is highest (0.68) at +1.45 eV. Within 1.5 eV of the Fermi level it is lowest (0.21) at +0.50 eV."]}, "run_times": {"this_property": ["Our DFT code, r²SCAN single point with density of states, 2 runs (5 atoms, 8×8×8 k-mesh, 15×15×15 k-mesh for the density of states): 16 to 22 s each on 16 vCPUs (AMD EPYC).", "Of these, the runs added for the analysis of the shells (methods run: r²SCAN) used 5.9 vCPU-minutes.", "Of these, the runs added for the analysis of the Fermi level (methods run: r²SCAN) used 4.3 vCPU-minutes.", "A calculation may also rest on runs that weren't added for it."]}}